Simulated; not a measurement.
{"formula": "Sr2Mg5As3N2", "space_group": "I4/mmm", "property": "plasma frequency and Fermi velocity", "method": {"name": "r²SCAN", "program": "The DFT code and BoltzTraP2 26.3.1", "known_error": "In our tests on 28 metals, its plasma frequencies missed the measured ones by 13% in the median and were mostly too high, most of all in the magnets Fe and FeSn, at 1.7 and 2.6 times the measured."}, "notes": ["BoltzTraP2 interpolated the bands from 108 irreducible k-points. The sums over the Fermi surface are at 300 K, without spin–orbit coupling. The plasma frequency is Drude's, unscreened. All electrons are taken to have one mean free path λ, which isn't calculated. Correlations that make electrons heavier are left out."], "values": {"plasma_frequency_eV": 1.98, "rms_fermi_velocity_1e5_m_per_s": 2.9, "resistivity_times_mean_free_path_1e-16_ohm_m2": 37.8, "lowest_plasma_frequency_eV": 1.07, "highest_plasma_frequency_eV": 2.3, "resistivity_times_mean_free_path_along_best_axis_1e-16_ohm_m2": 28.0, "resistivity_times_mean_free_path_along_worst_axis_1e-16_ohm_m2": 126}, "structure": {"cell": {"a": 4.291, "c": 24.436}, "sites": [["Sr", "4e", 0, 0, 0.1934], ["Mg", "2a", 0, 0, 0], ["Mg", "8g", 0, 0.5, 0.0876], ["As", "2b", 0, 0, 0.5], ["As", "4e", 0, 0, 0.331], ["N", "4e", 0, 0, 0.0844]], "relaxed_in": "r²SCAN", "starting_structure": "a calculated one from the Alexandria database"}, "ground_state": {"method": "r²SCAN", "program": "dft", "energy_above_hull_meV_per_atom": 103, "magnetic_order": "none"}, "notes_on_the_results": {"notes": ["The plasma frequency is 2.30 eV in the ab plane and 1.07 along c, with a root mean square of 1.98. On their own k-mesh, these sums have 0.33 states per eV and atom at the Fermi level.", "The resistivity times λ is 28.0 × 10⁻¹⁶ Ω m² in the ab plane and 126 along c, with a harmonic mean of 37.8."]}, "run_times": {"this_property": ["r²SCAN single point with band energies (12 atoms, 243 k-points, bands at 45 k-points): 14 s on 4 vCPUs (AMD EPYC).", "r²SCAN single point with band energies, 2 runs (12 atoms, 243 k-points): 8 s (bands at 108 k-points) and 12 s (bands at 320 k-points) on 16 vCPUs (AMD EPYC).", "BoltzTraP2, band interpolation and Boltzmann transport, 2 runs (12 atoms, 7 bands): 3 s (45 irreducible k-points) and 3 s (108 irreducible k-points) on 4 vCPUs (AMD EPYC).", "Together these used 6.7 vCPU-minutes."]}}